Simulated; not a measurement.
{"material": "amorphous SiO₂/largely crystalline HfO₂ with an oxide layer of 75% Sr and 25% Pr", "family": "dipole layers between amorphous silica and largely crystalline hafnia", "design": {"dopant": "Sr", "codopant": "Pr", "share": 25}, "added_cations_1e14_per_cm2": {"Pr": 1.81, "Sr": 5.44}, "method": "Learned potentials made this structure. NEP89 quenched the two films, and PET-MAD relaxed them, and then, with every mass set to 25 u, melted the middle of the stack at 5000 K, held it at 3200 K for 4.5 ps, cooled it to 1400 K in 9 ps and then to 100 K, and relaxed it. r²SCAN in our DFT code at 500 eV (PAW, Γ point, dipole correction) then relaxed it for up to 12 steps, towards 0.12 eV/Å. Atoms tagged 0 stayed where the potentials put them, and those tagged 2 moved as one body. The undoped stacks' and crystalline oxides' values were calculated beforehand in our DFT code, with the same PAW files. A threshold shift is the vacuum step of a blank, which is the same stack with a layer of HfO₂, less this stack's. The learned potential is poor for open 4f shells, so it melted La in place of Pr, and only the DFT relaxation tells the two apart. There Pr is trivalent, with its 4f electrons held in the core, so their levels are left out of the gap.", "check_against_measurements": "This method missed its check: for six elements, differences between mean shifts were 0.32 V off, where 0.25 was allowed and predicting no change gives 0.44. That supports a large change's direction, and not its size. The other quantities are unchecked. No measured shift was compared for Pr. Measured with Sr alone, in other stacks: the most negative of five caps of unknown dose (Kirsch et al., Applied Physics Letters, 2008), whose shifts were 0.25 to 0.6 V in size (Sivasubramani et al., VLSI Symposium 2007).", "limits": "There is no silicon channel, gate metal or fixed charge, and the layer was put at the interface by hand. The potentials have no explicit long-range electrostatics. PET-MAD's energies favour large dipoles more than r²SCAN's do, so it probably exaggerates differences between layers. The slab's free faces can set its gap. The melt's height is fixed by an assumed volume for each oxide, which the added thickness mostly repeats.", "note": "This is one small glass. Its step scatters from glass to glass by 0.6 to 1.2 V, depending on the layer, so only the mean of many is a prediction. A state's shares are as our DFT code divides it among the atoms, and another division would give other shares.", "caution": "Some of these results are doubtful; see the notes after them.", "zero_of_the_shifts": "The blank only adds HfO₂ to HfO₂, which should shift nothing, yet its vacuum step lies 0.26 ± 0.05 V from that of the stack with no layer, for an unknown cause. So the zero of these shifts is unsure by about that much, and those from the blank were mostly more negative than the measured ones.", "threshold_shift_of_all_cells_V": {"mean": -0.888, "standard_error": 0.077, "cells": 127, "mean_from_the_stack_with_no_layer": -0.621}, "r2SCAN": {"vacuum_step_hafnia_less_silica_eV": -0.167, "slab_gap_eV": 3.68, "highest_filled_state_shares": {"O": 0.95, "Si": 0.01, "Hf": 0.03, "Sr": 0.01, "Pr": 0.0}, "lowest_empty_state_shares": {"O": 0.68, "Si": 0.27, "Hf": 0.0, "Sr": 0.04, "Pr": 0.01}, "threshold_shift_V": -1.248, "largest_force_left_eV_per_angstrom": 0.294, "dopants": {"Pr": {"effective_coordination_number": 5.11, "oxygen_bond_angstrom": 2.38, "share_of_its_oxygens_on_Si": 0.27, "share_of_its_oxygens_on_Hf": 0.73}, "Sr": {"effective_coordination_number": 5.53, "oxygen_bond_angstrom": 2.521, "share_of_its_oxygens_on_Si": 0.56, "share_of_its_oxygens_on_Hf": 0.48}}, "Si_O_Si_bridges": 42, "oxygens_on_one_Si": 12, "O_O_bonds": 0}, "structure_from_the_learned_potentials": {"cell_angstrom": [10.5, 10.5, 29.0], "elements": "O O O O O Si Si O Si Si Si O Si Si O O O Si O Si Si O O Si Si Si O O O O O Si O O O O O O O O Si O O O Si O O O O O O O O Si O O O Si Si O Si Si Si O Si O Si O O O O O Hf O O O Hf O Hf O O O O O O O Hf O O O Hf Hf O O O O Hf O O O O O O Hf Hf O Hf O Hf O O Hf O O Hf Hf O O Hf O Hf O Hf O Hf O Hf O O Hf O Hf O O Hf O O O O O O O Hf Hf O Sr Pr O Sr O Sr O Sr Pr O O O Sr O O Sr", "tags": "10101100000011110010110100110001001100111010000101011100101101001011011021122222121211221221222121211111111222211122211221121112221212122121121111111111111111111", "positions_angstrom": [[10.218, 7.391, 10.644], [6.463, 9.793, 5.186], [9.567, 4.793, 10.228], [7.145, 3.904, 5.566], [6.091, 2.814, 13.22], [9.366, 0.769, 8.955], [5.062, 9.721, 6.024], [4.737, 3.018, 6.11], [2.286, 0.317, 6.103], [1.471, 7.931, 7.372], [6.609, 5.971, 8.459], [3.157, 4.156, 7.84], [10.161, 4.828, 13.863], [0.142, 5.835, 10.882], [1.363, 8.221, 8.938], [1.064, 4.346, 14.517], [5.326, 6.929, 8.084], [5.747, 4.28, 6.301], [9.375, 3.474, 13.478], [3.699, 2.698, 7.299], [0.491, 8.753, 10.175], [4.772, 2.383, 11.118], [3.79, 0.089, 5.467], [4.923, 3.459, 12.362], [8.681, 3.822, 6.134], [6.807, 9.943, 8.453], [9.997, 10.004, 9.788], [5.91, 7.428, 11.807], [4.597, 8.189, 5.914], [6.177, 4.528, 7.852], [0.676, 4.201, 8.478], [3.767, 1.963, 9.966], [8.748, 3.639, 7.754], [8.982, 10.395, 5.246], [0.296, 5.596, 12.461], [6.95, 5.883, 10.017], [1.889, 9.407, 6.815], [8.011, 6.479, 7.738], [3.057, 0.526, 10.131], [7.737, 0.704, 8.959], [2.116, 4.315, 9.137], [4.516, 2.015, 8.518], [5.207, 4.952, 11.67], [9.978, 0.842, 7.462], [9.97, 1.032, 5.847], [5.452, 10.163, 7.563], [8.366, 7.775, 5.423], [2.518, 3.057, 10.08], [2.732, 6.909, 7.12], [1.534, 9.201, 11.326], [0.962, 0.732, 5.239], [6.372, 10.029, 12.405], [4.109, 8.947, 11.313], [2.934, 10.069, 11.459], [9.45, 2.54, 5.487], [2.49, 1.681, 6.977], [7.518, 5.618, 12.808], [7.912, 9.303, 5.764], [5.784, 8.995, 11.361], [6.375, 9.174, 9.813], [9.066, 6.73, 6.478], [6.558, 5.935, 11.618], [4.341, 6.862, 6.774], [4.889, 5.607, 5.87], [0.826, 0.487, 15.228], [9.337, 5.275, 5.796], [9.743, 3.698, 9.031], [10.5, 0.495, 13.843], [0.046, 7.358, 6.808], [1.738, 5.548, 10.236], [9.744, 2.191, 9.701], [7.828, 9.237, 7.398], [9.642, 9.33, 22.274], [3.832, 7.484, 17.965], [10.158, 4.068, 17.953], [0.255, 0.58, 21.995], [6.974, 7.579, 23.366], [5.822, 2.33, 23.805], [4.383, 2.328, 22.285], [3.014, 9.321, 23.747], [1.089, 8.138, 18.79], [0.57, 5.83, 23.811], [4.168, 5.92, 20.13], [5.823, 5.833, 23.805], [1.593, 2.487, 19.88], [6.469, 6.111, 16.483], [6.974, 4.08, 23.371], [3.013, 5.824, 23.759], [6.946, 5.751, 19.529], [0.256, 4.078, 21.998], [9.64, 2.33, 22.277], [2.631, 7.987, 16.11], [2.977, 0.578, 21.8], [5.503, 4.078, 21.989], [3.014, 2.32, 23.764], [6.416, 8.132, 18.629], [9.641, 5.83, 22.274], [3.946, 0.797, 18.087], [0.571, 2.327, 23.814], [1.372, 0.331, 18.504], [1.581, 6.348, 16.787], [1.253, 9.447, 15.771], [10.296, 1.186, 16.39], [0.652, 2.302, 17.954], [2.741, 7.457, 19.71], [9.557, 5.958, 20.121], [0.261, 5.964, 18.233], [5.504, 7.576, 21.979], [4.385, 5.826, 22.284], [2.98, 7.566, 21.799], [8.261, 2.334, 23.743], [8.142, 7.377, 19.666], [3.201, 6.862, 14.659], [1.722, 5.655, 19.616], [1.722, 7.575, 23.384], [1.721, 4.075, 23.39], [8.23, 4.08, 21.786], [9.428, 1.327, 18.733], [5.54, 6.17, 18.243], [8.23, 0.584, 21.786], [6.971, 0.58, 23.368], [9.115, 7.108, 17.853], [2.846, 0.845, 19.745], [8.262, 9.33, 23.735], [3.053, 4.067, 19.572], [4.236, 2.384, 20.112], [10.203, 9.711, 18.43], [2.978, 4.068, 21.806], [0.572, 9.328, 23.812], [4.387, 9.326, 22.277], [2.344, 3.478, 17.719], [1.723, 0.576, 23.386], [4.784, 2.716, 15.868], [0.258, 7.58, 21.99], [5.266, 2.363, 17.651], [5.823, 9.33, 23.798], [8.262, 5.834, 23.738], [9.302, 9.129, 20.074], [8.232, 7.578, 21.783], [6.37, 0.417, 17.715], [3.819, 9.355, 19.948], [5.501, 0.58, 21.983], [8.147, 1.02, 16.873], [4.978, 9.503, 18.011], [4.721, 4.283, 18.22], [7.279, 4.047, 14.876], [8.139, 7.506, 15.788], [8.782, 9.557, 17.031], [4.867, 0.703, 14.389], [3.538, 3.774, 13.151], [8.234, 3.746, 19.376], [7.218, 2.847, 17.405], [3.303, 6.492, 12.341], [2.965, 4.362, 15.587], [7.463, 1.115, 15.091], [9.35, 5.826, 14.877], [2.057, 1.548, 15.259], [1.434, 2.342, 12.986], [3.025, 0.419, 12.773], [4.334, 9.231, 16.174], [8.271, 1.235, 12.923]]}, "structure_after_r2SCAN": {"cell_angstrom": [10.5, 10.5, 29.0], "elements": "O O O O O Si Si O Si Si Si O Si Si O O O Si O Si Si O O Si Si Si O O O O O Si O O O O O O O O Si O O O Si O O O O O O O O Si O O O Si Si O Si Si Si O Si O Si O O O O O Hf O O O Hf O Hf O O O O O O O Hf O O O Hf Hf O O O O Hf O O O O O O Hf Hf O Hf O Hf O O Hf O O Hf Hf O O Hf O Hf O Hf O Hf O Hf O O Hf O Hf O O Hf O O O O O O O Hf Hf O Sr Pr O Sr O Sr O Sr Pr O O O Sr O O Sr", "tags": "10101100000011110010110100110001001100111010000101011100101101001011011021122222121211221221222121211111111222211122211221121112221212122121121111111111111111111", "positions_angstrom": [[10.196, 7.392, 10.631], [6.463, 9.793, 5.186], [9.572, 4.798, 10.218], [7.145, 3.904, 5.566], [6.362, 2.727, 13.004], [9.364, 0.767, 8.954], [5.062, 9.721, 6.024], [4.737, 3.018, 6.11], [2.286, 0.317, 6.103], [1.471, 7.931, 7.372], [6.609, 5.971, 8.459], [3.157, 4.156, 7.84], [10.376, 4.648, 13.758], [0.15, 5.842, 10.865], [1.348, 8.222, 8.93], [1.308, 4.155, 14.289], [5.326, 6.929, 8.084], [5.747, 4.28, 6.301], [9.586, 3.341, 13.236], [3.699, 2.698, 7.299], [0.48, 8.745, 10.174], [4.859, 2.248, 11.049], [3.79, 0.089, 5.467], [5.12, 3.339, 12.257], [8.681, 3.822, 6.134], [6.807, 9.943, 8.453], [9.988, 10.002, 9.789], [5.796, 7.35, 11.692], [4.597, 8.189, 5.914], [6.177, 4.528, 7.852], [0.676, 4.201, 8.478], [3.758, 1.952, 9.957], [8.748, 3.639, 7.754], [8.982, 10.395, 5.246], [0.38, 5.605, 12.42], [7.031, 5.909, 9.996], [1.889, 9.407, 6.815], [8.011, 6.479, 7.738], [2.936, 0.578, 10.14], [7.732, 0.709, 8.953], [2.118, 4.328, 9.126], [4.516, 2.015, 8.518], [5.414, 4.84, 11.602], [9.978, 0.842, 7.462], [9.97, 1.032, 5.847], [5.452, 10.163, 7.563], [8.366, 7.775, 5.423], [2.576, 3.114, 10.098], [2.732, 6.909, 7.12], [1.547, 9.166, 11.302], [0.962, 0.732, 5.239], [6.426, 9.908, 12.318], [4.126, 8.955, 11.098], [2.947, 10.025, 11.409], [9.45, 2.54, 5.487], [2.49, 1.681, 6.977], [7.626, 5.871, 12.824], [7.912, 9.303, 5.764], [5.776, 8.924, 11.268], [6.431, 9.095, 9.759], [9.066, 6.73, 6.478], [6.644, 5.95, 11.603], [4.341, 6.862, 6.774], [4.889, 5.607, 5.87], [0.803, 0.121, 14.964], [9.337, 5.275, 5.796], [9.744, 3.697, 9.033], [10.608, 0.231, 13.526], [0.046, 7.358, 6.808], [1.737, 5.583, 10.174], [9.748, 2.188, 9.692], [7.828, 9.237, 7.398], [9.857, 9.104, 21.767], [4.042, 7.239, 17.537], [10.33, 3.834, 17.318], [0.47, 0.354, 21.487], [7.189, 7.353, 22.858], [6.037, 2.104, 23.297], [4.598, 2.102, 21.778], [3.229, 9.095, 23.24], [1.425, 7.857, 18.089], [0.785, 5.604, 23.303], [4.347, 5.702, 19.666], [6.038, 5.607, 23.297], [1.713, 2.257, 19.369], [6.572, 5.84, 16.09], [7.19, 3.854, 22.863], [3.228, 5.598, 23.251], [7.176, 5.552, 19.094], [0.471, 3.852, 21.49], [9.855, 2.104, 21.77], [2.808, 7.747, 15.82], [3.192, 0.352, 21.292], [5.718, 3.852, 21.481], [3.229, 2.094, 23.256], [6.576, 7.905, 18.246], [9.856, 5.604, 21.766], [3.944, 0.496, 17.611], [0.786, 2.101, 23.307], [1.328, 0.028, 18.184], [1.881, 6.022, 16.36], [1.235, 9.087, 15.493], [10.242, 0.529, 16.18], [0.794, 2.0, 17.386], [2.913, 7.189, 19.251], [9.774, 5.75, 19.581], [0.438, 5.67, 17.682], [5.719, 7.35, 21.472], [4.6, 5.6, 21.777], [3.195, 7.34, 21.291], [8.476, 2.108, 23.235], [8.379, 7.209, 19.162], [3.463, 6.681, 14.367], [1.863, 5.434, 19.145], [1.938, 7.349, 22.876], [1.936, 3.849, 22.883], [8.445, 3.854, 21.278], [9.47, 1.456, 18.274], [5.721, 5.938, 17.894], [8.445, 0.358, 21.278], [7.186, 0.354, 22.86], [9.445, 7.035, 17.347], [2.886, 0.582, 19.266], [8.477, 9.104, 23.228], [3.138, 3.835, 19.099], [4.383, 2.148, 19.564], [10.411, 9.187, 17.639], [3.193, 3.842, 21.299], [0.787, 9.102, 23.304], [4.602, 9.1, 21.769], [2.463, 3.249, 17.275], [1.938, 0.35, 22.878], [4.884, 2.476, 15.569], [0.473, 7.354, 21.482], [5.283, 2.135, 17.402], [6.038, 9.104, 23.29], [8.477, 5.608, 23.23], [9.603, 8.888, 19.462], [8.448, 7.352, 21.275], [6.4, 0.239, 17.511], [3.974, 9.105, 19.501], [5.716, 0.354, 21.476], [8.184, 0.781, 16.741], [5.105, 9.252, 17.66], [4.744, 4.146, 17.72], [7.48, 3.72, 14.87], [8.139, 7.248, 15.273], [8.591, 9.24, 16.587], [5.107, 0.493, 14.228], [3.727, 3.628, 13.015], [8.491, 3.574, 18.905], [7.186, 2.662, 17.176], [3.394, 6.321, 12.118], [3.304, 4.287, 15.341], [7.679, 1.152, 14.904], [9.565, 5.54, 14.837], [1.841, 1.343, 15.307], [1.56, 2.19, 12.933], [3.131, 0.282, 12.769], [4.485, 9.019, 15.791], [8.408, 1.161, 12.719]]}, "notes_on_the_results": {"known_limit": "Where our DFT code holds a lanthanide's 4f shell in the core, it uses pslibrary's PAW files with an added f projector. That projector was set by agreement with VASP, so a repeat in VASP isn't wholly independent. "}, "run_times": ["melt and quench of 2 cells with the learned potential PET-MAD, 64 runs (161 atoms): 2,069 to 5,123 s each on 4 vCPUs (AMD EPYC, Intel Xeon).", "r²SCAN relaxation in our DFT code, 127 runs (161 atoms): 134 to 1,292 s each on 16 vCPUs (AMD EPYC, Intel Xeon).", "HSE06 single point in our DFT code, 4 runs (161 atoms): 418 to 782 s each on 16 vCPUs (AMD EPYC, Intel Xeon)."]}